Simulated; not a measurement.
{"formula": "InAl2SnSe6", "space_group": "C2/c", "property": "plasma frequency and Fermi velocity", "method": {"name": "r²SCAN+rVV10", "program": "The DFT code and BoltzTraP2 26.3.1", "known_error": "In our tests on 28 metals, its plasma frequencies missed the measured ones by 13% in the median and were mostly too high, most of all in the magnets Fe and FeSn, at 1.7 and 2.6 times the measured."}, "notes": ["BoltzTraP2 interpolated the bands from 7578 irreducible k-points. The sums over the Fermi surface are at 300 K, without spin–orbit coupling. The plasma frequency is Drude's, unscreened. All electrons are taken to have one mean free path λ, which isn't calculated. Correlations that make electrons heavier are left out."], "caution": "Some of these results are doubtful; see the notes after them.", "structure": {"cell": {"a": 12.812, "b": 12.027, "c": 6.751, "beta": 102.54}, "sites": [["In", "4e", 0, 0.2253, 0.25], ["Al", "8f", 0.1863, 0.0876, 0.7992], ["Sn", "4e", 0, 0.6018, 0.25], ["Se", "8f", 0.1207, 0.4084, 0.1448], ["Se", "8f", 0.1348, 0.2537, 0.6132], ["Se", "8f", 0.1334, 0.0785, 0.1156]], "relaxed_in": "r²SCAN+rVV10", "starting_structure": "a calculated one from the Alexandria database"}, "values": {"plasma_frequency_eV": 1.26, "rms_fermi_velocity_1e5_m_per_s": 2.69, "resistivity_times_mean_free_path_1e-16_ohm_m2": 87.6, "lowest_plasma_frequency_eV": 0.75, "highest_plasma_frequency_eV": 1.83, "resistivity_times_mean_free_path_along_best_axis_1e-16_ohm_m2": 43.4, "resistivity_times_mean_free_path_along_worst_axis_1e-16_ohm_m2": 219}, "ground_state": {"method": "r²SCAN+rVV10", "program": "dft", "energy_above_hull_meV_per_atom": 81, "magnetic_order": "none"}, "notes_on_the_results": {"notes": ["The plasma frequency is 1.83 eV at 14° from the normal to the bc plane, 0.93 along b and 0.75 at 14° from c, with a root mean square of 1.26. On their own k-mesh, these sums have 0.21 states per eV and atom at the Fermi level.", "The resistivity times λ is 43.4 × 10⁻¹⁶ Ω m² at 16° from the normal to the bc plane, 150 along b and 219 at 16° from c, with a harmonic mean of 87.6.", "In this method it has few carriers, whose number rests on a slight overlap of the bands, so these figures are only rough."]}, "run_times": {"this_property": ["r²SCAN+rVV10 single point with band energies, 17 runs (20 atoms, 90 k-points): from 30 s (bands at 47 k-points) to 5.4 min (bands at 1,263 k-points) on 16 vCPUs, summing to 41 min.", "BoltzTraP2, band interpolation and Boltzmann transport, 5 runs (20 atoms, 2 bands): from 3 s (47 irreducible k-points) to 26 s (2,458 irreducible k-points) on 4 vCPUs (Intel Xeon), summing to 42 s.", "BoltzTraP2, band interpolation and Boltzmann transport (20 atoms, 2 bands, 7,578 irreducible k-points): 2.2 min on 32 vCPUs (AMD EPYC).", "Together these used 12 vCPU-hours."]}}